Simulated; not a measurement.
{"material": "Pb on AlAs(110)", "family": "semiconductors under one contact", "design": {"semiconductor": "AlAs", "face": "(110)", "contact": "Pb"}, "name": "Pb on AlAs(110)", "semiconductor": "AlAs", "semiconductor_face": "(110)", "contact": "Pb", "contact_structure": "fcc", "contact_space_group": "Fm-3m", "spin": "none, so any magnetic order is left out", "terminating_element": null, "segregated_element": null, "method": "Periodic cells of alternating semiconductor and contact, each with two interfaces and its own orientation of the contact, which takes the strain. The learned potential PET-MAD chose each cell's endings and arrangement. Our DFT code then relaxed all but the semiconductor's middle in r²SCAN (PAW, 480 eV). A barrier joins r²SCAN's Fermi level to the bulk's HSE06 band edges through the electrostatic potential in that middle, with spin–orbit coupling in the valence edge. It and the interface energy are means of the cell's two interfaces. The interface energy is against the bulk semiconductor and the strained contact, whose strain energy is the learned potential's, at the chemical potentials given, which are in the middle of any range that is left free, and against the pure element for any added atoms. That with no reservoir has each cell at the potentials that favour it least, of those that the two crystals allow. A relaxation has settled once its forces are under 0.12 eV/Å and the next step promises under 0.03 eV, or once they are under 0.35 eV/Å and two steps have gained under 0.03 eV.", "check_against_measurements": {"summary": "The calculated electron barriers were compared with 84 published values, for cleanly laid metals and a few silicides on 16 semiconductors, and their difference between two semiconductors under one contact was 0.42 eV off (root mean square), or 0.38 eV without two partly finished cases. Diamond, SiC, GaN and ZnO were then set aside, as their barriers had been 0.6 to 1.2 eV off in separate checks of changing the contact, and on the other eleven it was 0.30 eV off, against 0.58 eV for predicting none, with barriers that were 0.16 eV too low on average, and nearly 0.4 eV on ZnS, ZnTe and CdTe. The difference between two contacts on one III–V crystal was worse than predicting none, and so was that between two nitrides or other such compounds on Si or Ge. On Ge, counting a later comparison, six of the seven contacts that were calculated under 0.35 eV measure 0.49 to 0.60. The ordered alloys, InAs, GaSb, AlSb, AlP, BP, BAs, BeTe, CdSe, the polar faces of CdS, compound contacts on any of these but Si and Ge, hole barriers, interface energies and the effect of changing the face are unchecked.", "properties": {"electron barrier": {"bar": "missed, with an error in a change of 0.42 eV, against a bar of 0.40 and 1.50 for predicting no change, once two partly finished cases are counted", "least_change_taken_as_resolved": "0.45 eV"}}, "failed": {"a barrier's change between two contacts on one III–V crystal": "an error in a change of 0.22 eV, against a bar of 0.40 and 0.17 for predicting no change", "a barrier's change between two nitrides or other such compounds on Si or Ge": "an error in a change of 0.36 eV, against a bar of 0.40 and 0.26 for predicting no change"}}, "notes": ["with one cell, the barrier is that of the arrangement found, and another search could give a different one", "arsenic's chemical potential is against its layers as r²SCAN relaxed them, which lie much further apart than in grey arsenic", "every interface is clean and at 0 K; the search lets the outer 3 to 4 Å of each crystal mix, which for a reactive metal can take up most or all of the contact, as that may be only 11 Å thick", "the search is short and can miss the lowest arrangement, and the barriers have no image lowering or band bending", "the k-mesh is shifted to leave out the zone's centre, so states at a band's very edge aren't sampled; a negative barrier means that the Fermi level lies in the band, and its size is rough", "VASP supplied the band edges' small steps from the k-mesh to the true extrema, and the spin–orbit shift"], "electron_barrier_eV": 1.06, "hole_barrier_eV": 0.93, "hse06_band_gap_eV": 1.99, "interface_energy_J_per_m2": 0.78, "interface_energy_with_no_reservoir_J_per_m2": 0.93, "values_are": "means over the cells", "cells_without_a_result": 0, "barrier_standard_error_eV": 0.14, "barrier_standard_error_is": "from the 0.14 eV by which such a contact's cells usually scatter", "chemical_potentials_against_the_elements_eV": {"Al": -0.63, "As": -0.63, "Pb": 0.0}, "cells": [{"contact_face": "(110)", "contact_strains_percent": [-1.6, -1.6], "area_angstrom2": 68.4, "formula": "Al37As39Pb33", "electron_barrier_eV": 1.06, "hole_barrier_eV": 0.93, "interface_energy_J_per_m2": 0.78, "k_mesh": [4, 4, 1], "largest_force_eV_per_angstrom": 0.082, "relaxation_settled": true, "thickest_mixed_layer_angstrom": 0.0, "contact_atoms": 33, "contact_atoms_over_3.6_angstrom_from_the_semiconductors": 22, "structure_from_the_learned_potential": {"lattice_angstrom": [[4.014, 5.676, 0.0], [-8.028, 5.676, 0.0], [-2.016, 4.469, 41.39]], "species": ["Pb", "Pb", "Pb", "Pb", "Pb", "Pb", "Pb", "Pb", "Pb", "Pb", "As", "As", "Al", "Al", "As", "As", "As", "As", "Al", "Al", "Al", "Al", "Al", "Al", "As", "As", "As", "Al", "As", "Al", "As", "Al", "As", "Al", "As", "Al", "As", "Al", "As", "Al", "As", "Al", "As", "Al", "As", "Al", "As", "Al", "As", "Al", "As", "Al", "As", "Al", "As", "Al", "As", "Al", "As", "Al", "As", "Al", "As", "Al", "As", "Al", "As", "Al", "As", "As", "As", "As", "Al", "Al", "Al", "Al", "Al", "Al", "As", "As", "As", "Al", "As", "Al", "As", "As", "Pb", "Pb", "Pb", "Pb", "Pb", "Pb", "Pb", "Pb", "Pb", "Pb", "Pb", "Pb", "Pb", "Pb", "Pb", "Pb", "Pb", "Pb", "Pb", "Pb", "Pb", "Pb", "Pb"], "cartesian_positions_angstrom": [[2.078, 6.273, -16.919], [-3.936, 6.337, -16.812], [0.322, 3.199, -16.475], [-1.687, 9.059, -16.814], [-4.547, 9.478, -15.245], [-2.916, 3.824, -15.007], [-0.402, 5.897, -14.536], [-6.005, 6.804, -14.324], [-1.091, 1.081, -13.794], [-2.007, 8.239, -12.575], [-3.961, 4.419, -12.268], [0.019, 4.368, -12.105], [-6.031, 8.577, -12.041], [-2.011, 3.056, -11.778], [-4.118, 10.099, -12.151], [2.011, 7.096, -9.976], [-6.008, 7.099, -10.066], [-2.006, 7.102, -10.025], [-0.014, 5.696, -10.027], [-3.99, 5.673, -10.105], [-3.996, 11.356, -10.047], [-2.006, 8.519, -8.03], [-6.013, 8.505, -8.034], [-2.011, 2.867, -7.992], [0.013, 4.256, -8.03], [-4.022, 4.27, -8.061], [-4.012, 9.935, -8.038], [-4.014, 5.676, -6.021], [-2.007, 7.095, -6.021], [-8.028, 5.676, -6.021], [-6.021, 7.095, -6.021], [0.0, 5.676, -6.021], [-2.007, 1.419, -6.021], [-2.007, 8.514, -4.014], [-4.014, 4.257, -4.014], [-6.021, 8.514, -4.014], [-4.014, 9.934, -4.014], [-2.007, 2.838, -4.014], [0.0, 4.257, -4.014], [-4.014, 5.676, -2.007], [-2.007, 7.095, -2.007], [0.0, 0.0, -2.007], [-6.021, 7.095, -2.007], [0.0, 5.676, -2.007], [-2.007, 1.419, -2.007], [-2.007, 8.514, 0.0], [-4.014, 4.257, 0.0], [-6.021, 8.514, 0.0], [-4.014, 9.934, 0.0], [-2.007, 2.838, 0.0], [0.0, 4.257, 0.0], [-4.014, 5.676, 2.007], [-2.007, 7.095, 2.007], [-8.028, 5.676, 2.007], [-6.021, 7.095, 2.007], [0.0, 5.676, 2.007], [-2.007, 1.419, 2.007], [-2.007, 8.514, 4.014], [-4.014, 4.257, 4.014], [2.007, 2.838, 4.014], [-4.014, 9.934, 4.014], [-2.007, 2.838, 4.014], [0.0, 4.257, 4.014], [-4.014, 5.676, 6.021], [-2.007, 7.095, 6.021], [-8.028, 5.676, 6.021], [-6.021, 7.095, 6.021], [0.0, 5.676, 6.021], [-2.007, 1.419, 6.021], [-4.016, 9.924, 8.017], [-4.029, 4.258, 8.037], [0.007, 4.264, 8.055], [-2.01, 2.862, 8.003], [-2.015, 8.513, 8.026], [-6.02, 8.502, 8.043], [-4.007, 11.341, 10.01], [-0.036, 5.724, 10.047], [-4.004, 5.651, 10.061], [2.015, 7.087, 9.986], [-2.041, 7.109, 10.034], [-6.017, 7.089, 10.085], [-1.885, 2.875, 11.928], [-4.105, 10.08, 12.093], [1.948, 2.974, 11.992], [-3.893, 4.264, 12.12], [-0.009, 4.414, 12.139], [-2.048, 8.256, 12.591], [-0.721, 0.895, 13.825], [-3.47, 5.813, 14.422], [-5.878, 7.846, 14.734], [-0.433, 5.004, 14.961], [0.925, 8.104, 15.614], [-2.59, 10.431, 15.636], [0.103, 2.319, 17.228], [-3.858, 5.006, 17.647], [2.339, 5.04, 16.753], [-1.881, 7.706, 17.501], [-2.927, 10.754, 19.007], [1.161, 7.728, 19.002], [-4.982, 7.982, 19.147], [-0.791, 4.934, 19.279], [-1.864, 7.878, 20.88], [2.158, 5.03, 21.0], [-3.934, 5.031, 20.952], [0.169, 2.097, 21.116], [-0.845, 4.971, 22.798], [-4.793, 7.912, 22.634], [1.056, 7.899, 22.725], [-2.87, 10.689, 22.916]]}, "structure_relaxed_in_r2scan": {"lattice_angstrom": [[4.014, 5.676, 0.0], [-8.028, 5.676, 0.0], [-2.22, 4.328, 41.598]], "species": ["Pb", "Pb", "Pb", "Pb", "Pb", "Pb", "Pb", "Pb", "Pb", "Pb", "As", "As", "Al", "Al", "As", "As", "As", "As", "Al", "Al", "Al", "Al", "Al", "Al", "As", "As", "As", "Al", "As", "Al", "As", "Al", "As", "Al", "As", "Al", "As", "Al", "As", "Al", "As", "Al", "As", "Al", "As", "Al", "As", "Al", "As", "Al", "As", "Al", "As", "Al", "As", "Al", "As", "Al", "As", "Al", "As", "Al", "As", "Al", "As", "Al", "As", "Al", "As", "As", "As", "As", "Al", "Al", "Al", "Al", "Al", "Al", "As", "As", "As", "Al", "As", "Al", "As", "As", "Pb", "Pb", "Pb", "Pb", "Pb", "Pb", "Pb", "Pb", "Pb", "Pb", "Pb", "Pb", "Pb", "Pb", "Pb", "Pb", "Pb", "Pb", "Pb", "Pb", "Pb", "Pb", "Pb"], "cartesian_positions_angstrom": [[2.06, 5.904, -16.908], [-3.801, 6.49, -16.876], [0.176, 2.971, -16.484], [-1.768, 9.444, -16.673], [-4.685, 9.191, -15.174], [-2.935, 3.816, -14.966], [-0.336, 5.854, -14.428], [-6.01, 6.44, -14.19], [-1.148, 1.076, -13.879], [-2.0, 8.24, -12.582], [-3.96, 4.454, -12.244], [0.028, 4.309, -12.053], [-6.012, 8.555, -12.054], [-2.03, 3.004, -11.856], [-4.122, 10.109, -12.161], [1.997, 7.108, -9.981], [-6.005, 7.094, -10.061], [-1.994, 7.097, -10.007], [-0.007, 5.685, -10.009], [-3.982, 5.688, -10.078], [-4.015, 11.369, -10.047], [-2.004, 8.521, -8.031], [-6.01, 8.506, -8.037], [-2.012, 2.863, -7.997], [0.014, 4.248, -8.017], [-4.02, 4.272, -8.051], [-4.012, 9.94, -8.041], [-4.014, 5.676, -6.021], [-2.007, 7.095, -6.021], [-8.028, 5.676, -6.021], [-6.021, 7.095, -6.021], [0.0, 5.676, -6.021], [-2.007, 1.419, -6.021], [-2.007, 8.514, -4.014], [-4.014, 4.257, -4.014], [-6.021, 8.514, -4.014], [-4.014, 9.934, -4.014], [-2.007, 2.838, -4.014], [0.0, 4.257, -4.014], [-4.014, 5.676, -2.007], [-2.007, 7.095, -2.007], [0.0, 0.0, -2.007], [-6.021, 7.095, -2.007], [0.0, 5.676, -2.007], [-2.007, 1.419, -2.007], [-2.007, 8.514, 0.0], [-4.014, 4.257, 0.0], [-6.021, 8.514, 0.0], [-4.014, 9.934, 0.0], [-2.007, 2.838, 0.0], [0.0, 4.257, 0.0], [-4.014, 5.676, 2.007], [-2.007, 7.095, 2.007], [-8.028, 5.676, 2.007], [-6.021, 7.095, 2.007], [0.0, 5.676, 2.007], [-2.007, 1.419, 2.007], [-2.007, 8.514, 4.014], [-4.014, 4.257, 4.014], [2.007, 2.838, 4.014], [-4.014, 9.934, 4.014], [-2.007, 2.838, 4.014], [0.0, 4.257, 4.014], [-4.014, 5.676, 6.021], [-2.007, 7.095, 6.021], [-8.028, 5.676, 6.021], [-6.021, 7.095, 6.021], [0.0, 5.676, 6.021], [-2.007, 1.419, 6.021], [-4.004, 9.923, 8.013], [-4.018, 4.25, 8.023], [0.019, 4.257, 8.046], [-1.999, 2.857, 8.007], [-2.005, 8.508, 8.028], [-6.008, 8.499, 8.045], [-3.991, 11.335, 10.01], [-0.019, 5.711, 10.042], [-3.984, 5.647, 10.042], [2.027, 7.078, 9.979], [-2.021, 7.098, 10.022], [-5.997, 7.081, 10.074], [-1.879, 2.86, 11.928], [-4.067, 10.07, 12.085], [1.997, 2.968, 11.981], [-3.895, 4.228, 12.071], [0.012, 4.379, 12.126], [-2.033, 8.214, 12.606], [-0.808, 0.818, 13.843], [-3.557, 5.718, 14.417], [-5.952, 7.767, 14.706], [-0.475, 5.177, 14.881], [0.783, 8.128, 15.542], [-2.475, 10.444, 15.741], [-0.195, 2.549, 16.994], [-3.848, 4.946, 17.776], [2.393, 4.902, 16.52], [-1.91, 7.644, 17.487], [-3.023, 10.919, 19.034], [1.093, 7.47, 18.889], [-4.918, 7.993, 19.215], [-0.918, 4.875, 19.326], [-1.816, 8.167, 20.876], [2.236, 4.952, 21.134], [-3.93, 5.279, 21.051], [0.221, 2.123, 21.142], [-0.934, 5.008, 22.843], [-4.744, 7.982, 22.926], [1.129, 7.77, 22.752], [-2.984, 10.986, 23.102]]}}], "notes_on_the_results": {"notes": ["the search could add or remove atoms at the chemical potentials given, as if from a reservoir, and the interface energy includes what that gained; had the two crystals been their only source, with pure elements left over, the same cells would give 0.93 J/m², or less if those elements reacted in turn"]}, "run_times": ["structure search with the learned potential PET-MAD (109 atoms): 463 s on 16 vCPUs (AMD EPYC).", "r²SCAN relaxation in our DFT code (109 atoms): 164 s on 16 vCPUs (Intel Xeon).", "r²SCAN single point in our DFT code (109 atoms): 479 s on 16 vCPUs (AMD EPYC)."]}